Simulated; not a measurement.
{"formula": "CaLa3N4", "space_group": "Pm-3m", "property": "magnetic ordering temperature, exchange couplings and magnons", "method": {"name": "r²SCAN linear response, with a classical Monte Carlo", "program": "The DFT code and UppASD 6.0.2"}, "notes": ["The spins are turned slightly, with all the electrons free to relax, and the energy is mapped on E = −Σ J e·e over pairs of unit vectors, so a positive J favours parallel spins.", "The Curie–Weiss temperature is much rougher than an ordering temperature, and can have the wrong sign where couplings compete.", "A coupling's neighbours are the number of such pairs that an atom of its first site has, on average.", "An element's sites are numbered as they come in the structure."], "caution": "Some of these results are doubtful; see the notes after them.", "values": {"curie_temperature_K": 100, "mean_field_temperature_K": 215, "curie_weiss_temperature_K": 215, "model_keeps_the_order": true, "magnon_bandwidth_meV": 729, "spin_wave_stiffness_meV_Å2": 1440, "exchange_stiffness_pJ_per_m": 3.8, "mean_spins_with_what_they_induce_μB": {"N2": 0.31}, "chief_couplings": [{"pair": "N2–N2", "distance_Å": 3.68, "neighbours": 8, "J_meV": 0.17}, {"pair": "N2–N2", "distance_Å": 5.21, "neighbours": 4, "J_meV": 16.1}, {"pair": "N2–N2", "distance_Å": 5.21, "neighbours": 2, "J_meV": 0.4}, {"pair": "N2–N2", "distance_Å": 6.38, "neighbours": 16, "J_meV": -0.08}, {"pair": "N2–N2", "distance_Å": 7.37, "neighbours": 4, "J_meV": -4.4}, {"pair": "N2–N2", "distance_Å": 7.37, "neighbours": 8, "J_meV": 0.0}, {"pair": "N2–N2", "distance_Å": 10.42, "neighbours": 4, "J_meV": 4.7}, {"pair": "N2–N2", "distance_Å": 10.42, "neighbours": 2, "J_meV": 0.0}, {"pair": "N2–N2", "distance_Å": 11.65, "neighbours": 8, "J_meV": -1.4}, {"pair": "N2–N2", "distance_Å": 11.65, "neighbours": 16, "J_meV": -0.1}, {"pair": "N2–N2", "distance_Å": 15.63, "neighbours": 4, "J_meV": 0.9}, {"pair": "N2–N2", "distance_Å": 15.63, "neighbours": 26, "J_meV": 0.0}]}, "structure": {"cell": {"a": 5.208}, "sites": [["Ca", "1a", 0, 0, 0], ["La", "3c", 0, 0.5, 0.5], ["N", "1b", 0.5, 0.5, 0.5], ["N", "3d", 0.5, 0, 0]], "relaxed_in": "r²SCAN", "starting_structure": "a calculated one from the Alexandria database"}, "ground_state": {"method": "r²SCAN", "program": "dft", "energy_above_hull_meV_per_atom": 72, "magnetic_order": "ferromagnetic", "kind_of_order_is_decided_in_this_method": false}, "notes_on_the_results": {"notes": ["No d or f shell in it has a moment of over 0.25 μB, so the model takes the atoms with the largest moments for its spins. Such moments needn't act as rigid spins, so its temperatures may be far off.", "In this calculation it is a metal.", "All of one atom's couplings add up to: N2 +55.5 meV. The model fades them out between 12 and 24 Å, and each sum is of the faded ones, though the chief couplings are given whole.", "In the model this order is stable against every small turn, so no spiral, canting or other order lies lower.", "Moments this small change their size as they turn, which the model leaves out, so the temperatures may be wrong by a factor of two or more. Couplings that oppose this order cancel 39% of those that favour it. The Monte Carlo's figure is sensitive to errors in that share.", "The magnons are from linear spin-wave theory without anisotropy. The higher magnons would be broadened by the electrons' spin flips. The model holds these small moments at a fixed size, so its magnons may be far off.", "The response is on a k-mesh of 686 points, with a smearing of 0.1 eV.", "A metal's distant couplings converge slowly. In our test on 142 metals of up to 16 atoms, by the force theorem, a k-mesh 1.5 times as fine, with the couplings faded out by 36 Å, changed the mean-field temperature by a median 1%. It changed those stiffnesses and magnon speeds that we would give as values by a median 3%, and one in ten by over 14%, and it reversed the order's stability against small turns in 9 of the metals.", "The remaining notes are on the crystal's structure and ground state.", "The magnetic order is undecided, since the lowest states are too close to rank with confidence. DFT often gives a metal weak moments that the real one lacks, so this one's may not be real."]}, "run_times": {"this_property": ["r²SCAN single point (8 atoms, 5×5×5 k-mesh, spin-polarised, light settings): 7 s on 4 vCPUs (AMD EPYC).", "r²SCAN single point with exchange couplings (8 atoms, 686 k-points, spin-polarised): 5.8 min on 4 vCPUs (Intel Xeon).", "UppASD, classical Heisenberg Monte Carlo temperature scan with the model's ground state and spin waves (3 spins and 1,818 couplings per cell, supercells of some thousands of spins): 6.2 min on 2 vCPUs (AMD EPYC).", "Together these used 36 vCPU-minutes."]}}